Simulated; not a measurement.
{"formula": "Pd3Ag", "space_group": "Pm-3m", "property": "electric field gradients and quadrupole couplings", "method": {"name": "r²SCAN", "program": "our DFT code", "known_error": "In our tests on 74 crystals, none a known magnet or with a U, 83 quadrupole couplings lay typically 10% from the measured ones, but small ones can be far off, and in four salts with nearly degenerate d orbitals Fe's Mössbauer splittings were mostly 1.6 to 3 times too large."}, "notes": ["The gradients are for atoms at rest. Vzz is the tensor's principal value of largest size. A coupling is the size of eQVzz/h, for the isotope's tabulated quadrupole moment Q (Stone, IAEA, INDC(NDS)-0833, 2021).", "The gradient at Pd is what is left of large parts that cancel. In our repeats of gradients over 0.3 × 10²¹ V/m² that passed our other checks, our DFT code's and VASP's sizes differed by over a quarter at 3 of 36 sites of Pd and 12 of 55 of Pt.", "The gradients are those of the magnetic state, whose order, uneven filling of the orbitals or slight distortion can give a site a gradient or an asymmetry that the structure's symmetry forbids. Where it makes a site's atoms differ, the largest is given. An NQR line leaves out the hyperfine field of that order, which would split it."], "caution": "The crystal's structure or ground state is in some doubt; see the notes after the results.", "values": {"sites": {"Pd": {"Vzz_1e21_V_per_m2": 2.42, "asymmetry": 0.0, "Vzz_axis": "along ⟨100⟩", "isotope": "105Pd", "quadrupole_coupling_size_MHz": 38.6, "highest_NQR_line_MHz": 11.6}, "Ag": {"Vzz_1e21_V_per_m2": 0.0}}}, "structure": {"cell": {"a": 3.953}, "sites": [["Pd", "3c", 0, 0.5, 0.5], ["Ag", "1a", 0, 0, 0]], "relaxed_in": "r²SCAN", "starting_structure": "a calculated one from the Alexandria database"}, "ground_state": {"method": "r²SCAN", "program": "our DFT code", "energy_above_hull_meV_per_atom": 10, "magnetic_order": "ferromagnetic", "kind_of_order_is_decided_in_this_method": false}, "notes_on_the_results": {"notes": ["Among the atoms of Pd, Vzz lies along 3 different directions.", "By Löwdin's projections, Pd's d orbitals hold 9.37 electrons, and dxy + dx²−y² − (dxz + dyz)/2 − dz² is +0.07, with z along the axis of Vzz. These counts move charge from anions to cations, so they compare only between sites with like neighbours, and to about 0.03 electron. A positive imbalance makes Vzz more positive, but uneven p orbitals, which aren't counted, often outweigh it.", "The remaining notes are on the crystal's structure and ground state.", "Learned potentials relaxed some other structures of this formula and put them higher, and DFT didn't calculate them, so one may still be lower.", "The magnetic order is undecided, since the lowest states are too close to rank with confidence. DFT often gives a metal weak moments that the real one lacks, so this one's may not be real."]}, "run_times": {"this_property": ["Our DFT code, r²SCAN single point with electric field gradients (4 atoms, 16,000 k-points, spin-polarised): 47 s on 16 vCPUs (AMD EPYC).", "Our DFT code, r²SCAN single point with electric field gradients (4 atoms, 6,912 k-points, spin-polarised): 60 s on 4 vCPUs (AMD EPYC).", "Our DFT code, r²SCAN single point (4 atoms, 3,456 k-points, spin-polarised): 44 s on 4 vCPUs (AMD EPYC).", "Together these used 19 vCPU-minutes."]}}